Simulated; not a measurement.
{"formula": "MgHg2CdTe4", "space_group": "I-42m", "property": "point defect", "of": {"defect": "Hg on Cd's site"}, "method": {"name": "HSE06 supercell at one k-point, with the atoms held where r²SCAN+rVV10 left them after a search in PBEsol, and corrected for its size", "program": "VASP 6.6.1, with our DFT code for the band gap and the permittivities, and pydefect 0.10.1 for the correction", "known_error": "This sort of defect wasn't checked systematically, but donors' levels deeper than 0.1 eV were 0.3 eV from measured ones on average, and anion vacancies' 0.5 eV."}, "notes": ["Charges from +2 to −2 were calculated, in a supercell of 48 atoms whose images lie 12.2 Å apart. There, at one mean-value k-point, away from Γ, VASP relaxed 14 defect structures with PBEsol, and then, with r²SCAN+rVV10, the best at each charge that the defect held. A relaxation stops, often at its first step in the second functional, once it is predicted to gain under 4 meV more in the first or 8 meV in the second, and that gain is counted. One that runs out of steps may have up to 50 meV left. The size correction (after Kumagai and Oba) uses a static permittivity of 13.0 to 15.5 by axis.", "An electron that might trap itself beside it wasn't sought. Only the nearest neighbours are listed, so longer bonds may be left out.", "The remaining notes are on the crystal's structure and ground state.", "The ground state's two gaps alone don't show whether spin–orbit coupling has inverted the bands.", "Without spin–orbit coupling, a narrow gap in r²SCAN+rVV10 of a compound of Sb, Te, Hg or Tl can be too wide as well as too narrow.", "With spin–orbit coupling a gap in r²SCAN+rVV10 is usually too narrow, unless the bands are inverted, so it needn't be nearer the real one than the gap without."], "values": {"host_band_gap_eV": 1.11, "stable_charges": [0], "transition_levels": []}, "structure": {"cell": {"a": 6.513, "c": 12.954}, "sites": [["Mg", "2a", 0, 0, 0], ["Hg", "4d", 0, 0.5, 0.25], ["Cd", "2b", 0, 0, 0.5], ["Te", "8i", 0.2475, 0.2475, 0.1231]], "relaxed_in": "r²SCAN+rVV10", "starting_structure": "a calculated one from the Alexandria database"}, "ground_state": {"method": "r²SCAN+rVV10", "program": "our DFT code", "energy_above_hull_meV_per_atom": 11, "magnetic_order": "none"}, "notes_on_the_results": {"notes": ["VASP then ran HSE06 on two of the defect's structures and on the perfect cell, with the atoms held. Those are the states that were stable in r²SCAN or might become so, and the hybrid hasn't tested any other charge. The valence-band top is the perfect cell's highest level, moved by r²SCAN's step from its k-point to the true top, and the gap of 1.1 eV is HSE06's by our DFT code. These values leave out spin–orbit coupling, which narrows the ground state's gap by 0.24 eV.", "The defect is neutral at every Fermi level, with no level found in the gap. No positive state was found to be stable in the gap (though the crossing (+2/0) lies only 0.14 eV inside the valence band). No negative state was found to be stable in the gap.", "Counting from the valence-band top, the study from r²SCAN+rVV10's energies, in the same gap, has no level in the gap.", "At a charge of 0, it has 4 Te at 2.82 Å, where Cd had 4 Te at 2.82 Å."]}, "run_times": {"this_property": ["Our DFT code, r²SCAN single point, 2 runs (8 atoms): 9 s (32 k-points) and 15 s (147 k-points) on 4 vCPUs (AMD EPYC).", "Our DFT code, r²SCAN single point with band energies, 3 runs (8 atoms, 75 k-points): from 11 s (bands at 3 k-points) to 27 s (bands at 61 k-points) on 4 vCPUs (AMD EPYC), summing to 50 s.", "Our DFT code, HSE06 single point (8 atoms, 75 k-points): 44 s on 16 vCPUs (AMD EPYC).", "Our DFT code, r²SCAN DFPT Γ-point phonons, permittivity and Born charges with their ground state (8 atoms, 147 k-points, further k-points of its own for the field's response): 89 s on 16 vCPUs (AMD EPYC).", "pydefect, finite-size charge corrections, 13 runs: 2 to 4 s each on 4 vCPUs, summing to 35 s.", "Its runs, timed or not, include those on the perfect crystal, and the semilocal search for the defect's structures."]}}